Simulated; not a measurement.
{"formula": "SrZnSi", "space_group": "P-6m2", "property": "relaxed structure and formation energy", "method": {"name": "r²SCAN", "program": "dft", "known_error": "On alloys and other crystals with few anions or none in our tests, it missed measured formation enthalpies by 0.05 eV per atom and volumes by 1.5% on average. Its competing phases and elements may have used any of our builds. Put on one zero, their energies agreed within 0.13 meV per atom in nine of ten, but about one magnetic run in fifty ended in another state."}, "notes": ["A learned potential took the relaxation's first steps, and DFT finished it. No distortion of lower symmetry was looked for, except any that an order of spins or orbitals brings, so the crystal may be unstable against one.", "The hull is built from a list of measured and predicted phases of these elements, in the same method. Most of those were relaxed by a learned potential and then loosely by DFT, which in a few left the potential's cell as it was.", "The states at the Fermi level are averaged over about 0.1 eV.", "The formation energy is relative to fcc Sr (ferromagnetic in r²SCAN, unlike the real metal; the moments lower that metal by about 8 meV per Sr atom), hcp Zn and diamond Si.", "The relaxed crystal is itself among the listed phases, one from the Materials Project."], "structure": {"cell": {"a": 4.226, "c": 4.644}, "sites": [["Sr", "1a", 0, 0, 0], ["Zn", "1d", "1/3", "2/3", 0.5], ["Si", "1f", "2/3", "1/3", 0.5]], "relaxed_in": "r²SCAN", "before_relaxation": {"source": "a calculated one from the Materials Project", "space_group": "P-6m2", "cell": {"a": 4.271, "c": 4.632}, "sites": [["Sr", "1a", 0, 0, 0], ["Zn", "1d", "1/3", "2/3", 0.5], ["Si", "1f", "2/3", "1/3", 0.5]]}}, "values": {"formation_energy_eV_per_atom": -0.495, "energy_above_hull_meV_per_atom": 24, "cohesive_energy_eV_per_atom": 3.14, "band_gap_eV": 0.0, "states_at_fermi_level_per_eV_per_atom": 0.35, "unenhanced_sommerfeld_coefficient_mJ_per_K2_per_mol_of_atoms": 0.83, "density_g_per_cm3": 4.19, "volume_Å3_per_atom": 23.94, "magnetic_order": "none", "dimensions_of_bonding": 3, "is_polar": false, "nearest_neighbours_Å": {"Zn–Si": 2.44, "Sr–Zn": 3.37}, "neighbours": {"Sr": "6 Zn at 3.37 Å and 6 Si at 3.37 Å", "Zn": "3 Si at 2.44 Å and 6 Sr at 3.37 Å", "Si": "3 Zn at 2.44 Å and 6 Sr at 3.37 Å"}, "lowest_mixture_of_other_formulas": [{"formula": "Sr3Zn2Si4", "space_group": "C2/m", "share_of_atoms": 0.5, "formation_energy_eV_per_atom": -0.518, "structure_is_from": "Alexandria"}, {"formula": "Sr3Zn4Si2", "space_group": "C2/m", "share_of_atoms": 0.5, "formation_energy_eV_per_atom": -0.403, "structure_is_from": "Alexandria"}], "energy_above_that_mixture_meV_per_atom": -35}, "measured": ["Measured on SrZnSi (Ni2In type, P63/mmc): density 4.13 g/cm³ (direct density measurement)."], "notes_on_the_results": {"notes": ["The crystal lies 24 meV per atom above another structure of this formula, one from the Materials Project in space group P6_3/mmc. That structure has a formation energy of −0.519 eV per atom and 23.8 Å³ per atom, and is listed with 6 atoms in its primitive cell. On its own mesh of k-points, that structure's gap is zero in r²SCAN. The Materials Project or the COD lists a sample in that space group.", "No lower state came from starting with parallel spins."]}, "run_times": {"relaxation_and_ground_state": ["The learned potential PET-MAD, first guess at the structure, which DFT may not use (3 atoms): 13 s on 4 vCPUs (AMD EPYC).", "r²SCAN single point, 4 runs (3 atoms): from 3 s (648 k-points, light settings) to 8 s (648 k-points, spin-polarised, light settings) on 4 vCPUs (AMD EPYC), summing to 25 s.", "r²SCAN relaxation (3 atoms, 648 k-points, 4 steps): 7 s on 4 vCPUs (AMD EPYC).", "r²SCAN relaxation (3 atoms, 3,584 k-points, 4 steps): 7 s on 16 vCPUs (AMD EPYC).", "r²SCAN single point with band energies (3 atoms, 9×9×9 k-mesh, bands at 248 k-points): 9 s on 4 vCPUs (AMD EPYC).", "Together these used 5.5 vCPU-minutes."]}}